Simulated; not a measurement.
{"formula": "CaAl2Se4", "space_group": "P4/nbm", "property": "refractive index and optical absorption", "method": {"name": "r²SCAN+rVV10 by independent particles, moved to HSE06's gap, without excitons, local fields, phonons or spin–orbit coupling", "program": "dft", "known_error": "In our tests on 54 crystals with direct gaps over 1.2 eV, it missed the refractive index measured below the gap by 3% on average, while Abbe numbers were about a quarter too high, and absorption near the edge was often only half the measured."}, "notes": ["The onsets share the error of HSE06's gap. In our tests on 150 semiconductors to which it gave 1 to 4 eV, HSE06 missed the measured gap by 0.3 eV on average, and was up to about 1 eV too narrow in ionic ones.", "The remaining notes are on the crystal's structure and ground state.", "The gap in r²SCAN+rVV10 is typically 20 to 30% too narrow, by our tests."], "caution": "The crystal's structure or ground state is in some doubt; see the notes after the results.", "structure": {"origin_choice": 2, "cell": {"a": 7.495, "c": 6.185}, "sites": [["Ca", "2a", 0.25, 0.25, 0], ["Al", "2c", 0.75, 0.25, 0], ["Al", "2d", 0.75, 0.25, 0.5], ["Se", "8m", 0.0772, 0.9228, 0.247]], "relaxed_in": "r²SCAN+rVV10", "starting_structure": "a guess, made by putting other elements into a structure that a learned potential had relaxed, and scaling its cell"}, "values": {"refractive_index_at_long_wavelengths": 2.35, "electronic_permittivity": 5.52, "refractive_index_at_589_nm": 2.46, "refractive_index_at_589_nm_by_polarisation": {"across c": 2.42, "along c": 2.54}, "birefringence_at_long_wavelengths": 0.102, "birefringence_at_589_nm": 0.117, "abbe_number": 18, "onset_of_direct_absorption_at_1_per_μm_eV": 4.13, "onset_above_band_gap_eV": 0.66, "onset_of_direct_absorption_at_10_per_μm_eV": 4.52, "direct_absorption_at_589_nm_per_μm": 0, "efficiency_of_an_ideal_solar_cell_0.5_μm_thick_by_direct_absorption_percent": 0.0}, "ground_state": {"method": "r²SCAN+rVV10", "program": "dft", "energy_above_hull_meV_per_atom": 8, "magnetic_order": "none"}, "notes_on_the_results": {"notes": ["Every transition is moved up by 0.45 eV, which makes the least direct gap 3.79 eV, as in HSE06. The band gap in HSE06 is 3.46 eV, and without phonons nothing is absorbed between the two.", "The transition across r²SCAN+rVV10's least direct gap, at Z, is forbidden or nearly so: its Kane energy 2|p|²/m is under 0.01 eV. The first transition at that point whose mean Kane energy is 1 eV or more lies 0.82 eV higher.", "Direct absorption that is under 1 per μm, but can still matter in a thick piece, begins at the least direct gap of 3.79 eV.", "Up to 11 eV, the mean ε₂, smoothed by 0.1 eV, has a peak of 15 at 5.9 eV.", "The remaining notes are on the crystal's structure and ground state.", "The crystal lies 8 meV per atom above another structure of this formula, one from OQMD in space group Fddd."]}, "run_times": {"this_property": ["HSE06 single point with band energies (14 atoms, 3×3×3 k-mesh, bands at 5 k-points): 13 s on 16 vCPUs (AMD EPYC).", "r²SCAN+rVV10 single point with independent-particle optics (14 atoms, 48 k-points, 12-point k-mesh for the optics, 154 bands, k·p interpolation between the k-points): 85 s on 4 vCPUs (AMD EPYC).", "r²SCAN+rVV10 single point with independent-particle optics (14 atoms, 48 k-points, 1 k-point for the optics, 39 empty bands): 25 s on 4 vCPUs (AMD EPYC).", "Together these used 11 vCPU-minutes."]}}